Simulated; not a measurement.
{"formula": "MoI2", "space_group": "Cmce", "property": "relaxed structure and ground state", "method": {"name": "vdW-DF2", "program": "VASP 6.6.1", "in_general": "The crystal is relaxed with density functional theory in VASP, a plane-wave PAW code, using vdW-DF2, a nonlocal van der Waals functional, with spin. DFT starts from a learned potential's guess (PET-MAD or PET-OMat) where that lies near the starting structure, and from the starting structure too where the guess goes far. A few collinear magnetic orders are tried wherever a moment survives, and the relaxation keeps the starting symmetry unless such an order lowers it. All this is at 0 K, for perfectly ordered crystals, without zero-point energy, spin–orbit coupling or a Hubbard U. VASP gives the energies, forces and stresses, and our own optimiser moves the atoms and the cell, with the stress corrected for the finite cutoff.", "caveats": ["Spin–orbit coupling, which is left out, may narrow this gap. In our tests on 207 iodides, pooled over methods from PBE and r²SCAN to hybrids and G₀W₀, it took 0.2 eV off the gap in the median, and up to 0.5."]}, "structure": {"cell": {"a": 16.449, "b": 13.083, "c": 13.105}, "sites": [["Mo", "8d", 0.1169, 0, 0], ["Mo", "8f", 0, 0.065, 0.1319], ["Mo", "8f", 0, 0.1323, 0.9353], ["I", "8d", 0.2944, 0, 0], ["I", "8f", 0, 0.1527, 0.3472], ["I", "16g", 0.1235, 0.0723, 0.7905], ["I", "16g", 0.1241, 0.2098, 0.0721]], "relaxed_in": "vdW-DF2", "starting_structure": "a measured one from the Crystallography Open Database", "before_relaxation": {"space_group": "Cmce", "cell": {"a": 15.803, "b": 12.562, "c": 12.562}, "sites": [["Mo", "8d", 0.1193, 0, 0], ["Mo", "8f", 0, 0.0654, 0.1356], ["Mo", "8f", 0, 0.1357, 0.9347], ["I", "8d", 0.2968, 0, 0], ["I", "8f", 0, 0.1505, 0.3492], ["I", "16g", 0.1233, 0.0736, 0.7915], ["I", "16g", 0.1237, 0.2086, 0.0733]]}}, "values": {"volume_Å3_per_atom": 39.17, "density_g_per_cm3": 4.94, "formation_energy_eV_per_atom": -0.333, "band_gap_eV": 1.44, "least_direct_gap_eV": 1.44, "magnetic_order": "none"}, "measured": ["Measured at an unlisted temperature: a = 15.803 Å, b = 12.562 Å and c = 12.562 Å (Zhurnal Neorganicheskoi Khimii 26, 1964, 1981; COD 1529547). The relaxed volume is 13.1% larger. In the measured cell, the relaxed fractional coordinates put every atom within 0.05 Å of its measured place."], "notes_on_the_results": {"notes": ["Relaxed MoI₂: space group Cmce, 36 atoms in the primitive cell, 39.17 Å³ per atom, 4.94 g/cm³", "Neighbours: Mo1, Mo2 and Mo3 have 4 Mo at 2.72 to 2.73 Å and 5 I at 2.89 to 3.04 Å. I1 has 1 Mo at 2.92 Å. I2 has 2 Mo at 3.04 Å (134° apart). I3 and I4 have 3 Mo at 2.89 to 2.91 Å.", "The strongest bonds, judged by their lengths, form layers, and the shortest contact between those is I–I at 4.14 Å.", "DFT ends in this structure both from the starting structure and from a learned potential's guess.", "Formation energy: −0.333 eV per atom, from bcc Mo (space group Im-3m) and solid I₂ (space group Cmce).", "Magnetism: no moments survive from a start with parallel spins.", "Band gap (vdW-DF2): 1.44 eV, direct, at the zone-boundary point k = (0.5, 0.5, 0.5). The valence bands are as high at a point near k = (0.5, 0, 0.39), to within 0.01 eV. Spin–orbit coupling, which is left out, may narrow this gap. In our tests on 207 iodides, pooled over methods from PBE and r²SCAN to hybrids and G₀W₀, it took 0.2 eV off the gap in the median, and up to 0.5. Here k is in the reciprocal axes of the conventional cell."]}, "run_times": {"this_calculation": ["The learned potential PET-MAD, first guess at the structure, which DFT may not use (36 atoms): 13 s on 4 vCPUs (Intel Xeon).", "VASP, vdW-DF2 single point, 2 runs (36 atoms, 4 k-points, spin-polarised, light settings): 4.4 to 4.8 min each on 32 vCPUs (AMD EPYC).", "The learned potential PET-OMat, finite-difference Hessian to precondition DFT's relaxation, 3 runs (36 atoms): 8 to 11 s each on 4 vCPUs, summing to 29 s.", "VASP, vdW-DF2 relaxation, 3 runs (36 atoms): from 18 min (4 k-points, 6 steps) to 22 min (16 k-points, 3 steps) on 32 vCPUs, summing to 59 min.", "VASP, vdW-DF2 single point with band energies (36 atoms, 8 k-points, bands at 58 k-points): 38 min on 32 vCPUs (Intel Xeon).", "Together these used 57 vCPU-hours."]}}